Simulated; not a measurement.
{"material": "amorphous Ga₀.₈Sr₀.₂O₁.₄ on GaN", "family": "amorphous insulators on GaN and silicon carbide", "design": {"channel": "GaN", "host": "Ga", "guest": "Sr", "share": 0.2, "nitrogen": 0}, "what": "one periodic stack of amorphous Ga₀.₈Sr₀.₂O₁.₄ and GaN(0001), with two interfaces", "formula": "Ga160Sr10H18N120O79", "method": "Quenched from the melt with the learned potential PET-MAD, and partly relaxed in r²SCAN with the channel's inner planes held. The barriers use this stack's line-up, HSE06 edges for the channel, and dielectric-dependent PBE0 edges for the vibrating glass. The channel is two mirrored halves, whose backs are capped with hydrogen and face each other across a gap.", "check_against_measurements": {"summary": "Barriers for holes were compared with 18 photoemission values from three groups, mostly of simple oxides on GaN. A change of insulator within one group's values was 0.63 eV off, against 1.03 eV for predicting no change, but among the metal oxides alone it was hardly better than predicting no change. Barriers for electrons failed the same check (1.6 eV off, no better than no change), and oxynitrides, the interface's own dipole and the other properties are unchecked.", "properties": {"barrier for holes": {"bar": "missed, with an error in a change of 0.63 eV, where 0.5 was allowed and predicting no change gives 1.03", "least_change_taken_as_resolved": "0.65 eV"}}, "failed": {"barrier for electrons": "an error in a change of 1.63 eV, against a bar of 0.50 and 1.60 for predicting no change"}}, "known_limit": "Against 12 measured cases on GaN and SiC, ten of this method's conduction edges were within about 0.8 eV, as often high as low. MgO's was about 3 eV too low, and that of an oxide of Al and Ti 1.5 eV too high. So a change in the barrier for electrons between insulators was no better than predicting none.", "caveats": ["By our own rule, a cell is partly crystallised if its cations' strongest Bragg peak is over half a perfect crystal's. Glassy ones have 0.15 to 0.4 of it, and some lie between.", "The hybrid's gaps of these glasses can miss those of real films by about 2 eV either way. Silica's is 9.9 eV against a measured 8.9 (Afanas'ev and Stesmans, 2000), and MgO's barriers on GaN are 2.3 eV for holes and 0.1 for electrons, against a measured 1.2 and 2.8 (Supardan and colleagues, 2019)."], "against_photoemission": "This very pair wasn't compared. In the check's Ga₂O₃ on GaN, the insulator's conduction edge over the channel's valence edge is 0.38 eV below one group's measured value, and the barrier for holes is within 0.1 eV of one group's measured value. This design may miss by another amount.", "quench_ps": 13.8, "partly_crystallised": false, "strongest_bragg_peak_of_the_cations": 0.231, "barriers_ev": {"electrons": -0.192, "holes": 2.194}, "r2scan_gap_at_one_k_point_ev": 2.123, "largest_force_left_ev_angstrom": 0.173, "structure_from_learned_potential": {"lattice_angstrom": [[9.567, 5.524, 0.0], [-9.567, 5.524, 0.0], [0.0, 0.0, 46.636]], "sites_fractional": [["Ga", 0.0054, 0.5001, 0.6013], ["Ga", 0.1739, 0.8359, 0.6034], ["Ga", 0.0069, 0.0014, 0.6017], ["Ga", 0.1717, 0.3379, 0.5996], ["Ga", 0.3346, 0.6667, 0.6016], ["Ga", 0.3389, 0.1685, 0.6008], ["Ga", 0.5036, 0.4998, 0.603], ["Ga", 0.666, 0.8303, 0.6005], ["Ga", 0.5079, 0.0034, 0.6004], ["Ga", 0.6723, 0.3339, 0.6024], ["Ga", 0.8368, 0.6684, 0.6018], ["Ga", 0.8409, 0.1697, 0.6004], ["N", 0.1696, 0.6695, 0.5881], ["N", 0.3388, 0.0021, 0.588], ["N", 0.1723, 0.168, 0.5874], ["N", 0.34, 0.5025, 0.587], ["N", 0.5014, 0.8352, 0.5873], ["N", 0.5064, 0.3344, 0.5889], ["N", 0.6696, 0.6651, 0.5875], ["N", 0.8374, 0.9984, 0.5882], ["N", 0.6726, 0.1705, 0.5874], ["N", 0.8358, 0.4994, 0.5882], ["N", 0.0064, 0.8348, 0.5885], ["N", 0.0043, 0.3352, 0.5865], ["Ga", 0.1671, 0.6673, 0.5463], ["Ga", 0.3334, 0.9998, 0.5461], ["Ga", 0.1671, 0.1666, 0.5458], ["Ga", 0.3347, 0.5007, 0.5459], ["Ga", 0.4998, 0.8333, 0.5458], ["Ga", 0.5012, 0.3341, 0.5464], ["Ga", 0.6669, 0.6659, 0.5461], ["Ga", 0.834, 0.9995, 0.5462], ["Ga", 0.6674, 0.1677, 0.5458], ["Ga", 0.8335, 0.4998, 0.5464], ["Ga", 0.0011, 0.8334, 0.5465], ["Ga", 0.0005, 0.3339, 0.5454], ["N", 0.0, 0.5, 0.5322], ["N", 0.1667, 0.8333, 0.5322], ["N", 0.0, 0.0, 0.5322], ["N", 0.1667, 0.3333, 0.5322], ["N", 0.3333, 0.6667, 0.5322], ["N", 0.3333, 0.1667, 0.5322], ["N", 0.5, 0.5, 0.5322], ["N", 0.6667, 0.8333, 0.5322], ["N", 0.5, 0.0, 0.5322], ["N", 0.6667, 0.3333, 0.5322], ["N", 0.8333, 0.6667, 0.5322], ["N", 0.8333, 0.1667, 0.5322], ["Ga", 0.0, 0.5, 0.4902], ["Ga", 0.1667, 0.8333, 0.4902], ["Ga", 0.0, 0.0, 0.4902], ["Ga", 0.1667, 0.3333, 0.4902], ["Ga", 0.3333, 0.6667, 0.4902], ["Ga", 0.3333, 0.1667, 0.4902], ["Ga", 0.5, 0.5, 0.4902], ["Ga", 0.6667, 0.8333, 0.4902], ["Ga", 0.5, 0.0, 0.4902], ["Ga", 0.6667, 0.3333, 0.4902], ["Ga", 0.8333, 0.6667, 0.4902], ["Ga", 0.8333, 0.1667, 0.4902], ["N", 0.1667, 0.6667, 0.4765], ["N", 0.3333, 1.0, 0.4765], ["N", 0.1667, 0.1667, 0.4765], ["N", 0.3333, 0.5, 0.4765], ["N", 0.5, 0.8333, 0.4765], ["N", 0.5, 0.3333, 0.4765], ["N", 0.6667, 0.6667, 0.4765], ["N", 0.8333, 1.0, 0.4765], ["N", 0.6667, 0.1667, 0.4765], ["N", 0.8333, 0.5, 0.4765], ["N", 0.0, 0.8333, 0.4765], ["N", 1.0, 0.3333, 0.4765], ["Ga", 0.1667, 0.6667, 0.4346], ["Ga", 0.3333, 1.0, 0.4346], ["Ga", 0.1667, 0.1667, 0.4346], ["Ga", 0.3333, 0.5, 0.4346], ["Ga", 0.5, 0.8333, 0.4346], ["Ga", 0.5, 0.3333, 0.4346], ["Ga", 0.6667, 0.6667, 0.4346], ["Ga", 0.8333, 1.0, 0.4346], ["Ga", 0.6667, 0.1667, 0.4346], ["Ga", 0.8333, 0.5, 0.4346], ["Ga", 0.0, 0.8333, 0.4346], ["Ga", 1.0, 0.3333, 0.4346], ["N", 0.0, 0.5, 0.4208], ["N", 0.1667, 0.8333, 0.4208], ["N", 0.0, 0.0, 0.4208], ["N", 0.1667, 0.3333, 0.4208], ["N", 0.3333, 0.6667, 0.4208], ["N", 0.3333, 0.1667, 0.4208], ["N", 0.5, 0.5, 0.4208], ["N", 0.6667, 0.8333, 0.4208], ["N", 0.5, 0.0, 0.4208], ["N", 0.6667, 0.3333, 0.4208], ["N", 0.8333, 0.6667, 0.4208], ["N", 0.8333, 0.1667, 0.4208], ["Ga", 0.0, 0.5, 0.3789], ["Ga", 0.1667, 0.8333, 0.3789], ["Ga", 0.0, 0.0, 0.3789], ["Ga", 0.1667, 0.3333, 0.3789], ["Ga", 0.3333, 0.6667, 0.3789], ["Ga", 0.3333, 0.1667, 0.3789], ["Ga", 0.5, 0.5, 0.3789], ["Ga", 0.6667, 0.8333, 0.3789], ["Ga", 0.5, 0.0, 0.3789], ["Ga", 0.6667, 0.3333, 0.3789], ["Ga", 0.8333, 0.6667, 0.3789], ["Ga", 0.8333, 0.1667, 0.3789], ["N", 0.1667, 0.6667, 0.3651], ["N", 0.3333, 1.0, 0.3651], ["N", 0.1667, 0.1667, 0.3651], ["N", 0.3333, 0.5, 0.3651], ["N", 0.5, 0.8333, 0.3651], ["N", 0.5, 0.3333, 0.3651], ["N", 0.6667, 0.6667, 0.3651], ["N", 0.8333, 1.0, 0.3651], ["N", 0.6667, 0.1667, 0.3651], ["N", 0.8333, 0.5, 0.3651], ["N", 0.0, 0.8333, 0.3651], ["N", 1.0, 0.3333, 0.3651], ["H", 0.3333, 1.0, 0.3433], ["H", 0.1667, 0.1667, 0.3433], ["H", 0.3333, 0.5, 0.3433], ["H", 0.5, 0.8333, 0.3433], ["H", 0.6667, 0.6667, 0.3433], ["H", 0.6667, 0.1667, 0.3433], ["H", 0.8333, 0.5, 0.3433], ["H", 0.0, 0.8333, 0.3433], ["H", 1.0, 0.3333, 0.3433], ["Ga", 0.0048, 0.5015, 0.9981], ["Ga", 0.1623, 0.8347, 0.003], ["Ga", 0.9987, 0.9989, 0.0011], ["Ga", 0.158, 0.3224, 0.0019], ["Ga", 0.3327, 0.6676, 0.0004], ["Ga", 0.3327, 0.1628, 0.0038], ["Ga", 0.495, 0.4937, 0.9991], ["Ga", 0.6619, 0.8289, 0.9971], ["Ga", 0.4957, 0.9951, 0.0001], ["Ga", 0.6609, 0.3301, 0.0001], ["Ga", 0.8307, 0.6665, 0.9979], ["Ga", 0.8235, 0.1703, 0.9962], ["N", 0.1663, 0.6672, 0.0144], ["N", 0.3322, 0.996, 0.0154], ["N", 0.1641, 0.1607, 0.0161], ["N", 0.3286, 0.496, 0.0127], ["N", 0.5009, 0.8308, 0.0139], ["N", 0.4979, 0.3337, 0.015], ["N", 0.6626, 0.6634, 0.0122], ["N", 0.8281, 0.0007, 0.0108], ["N", 0.6602, 0.1642, 0.014], ["N", 0.8334, 0.4999, 0.0116], ["N", 0.9921, 0.8297, 0.0147], ["N", 0.9928, 0.3305, 0.0131], ["Ga", 0.1665, 0.666, 0.0558], ["Ga", 0.334, 0.9993, 0.0565], ["Ga", 0.1661, 0.1657, 0.0568], ["Ga", 0.3332, 0.4996, 0.0551], ["Ga", 0.5007, 0.8332, 0.0554], ["Ga", 0.5006, 0.3342, 0.0562], ["Ga", 0.6666, 0.6667, 0.0546], ["Ga", 0.8318, 0.0006, 0.0541], ["Ga", 0.6664, 0.1664, 0.0553], ["Ga", 0.834, 0.5005, 0.0544], ["Ga", 0.9983, 0.8326, 0.056], ["Ga", 0.9978, 0.3327, 0.0549], ["N", 0.0, 0.5, 0.0694], ["N", 0.1667, 0.8333, 0.0694], ["N", 0.0, 0.0, 0.0694], ["N", 0.1667, 0.3333, 0.0694], ["N", 0.3333, 0.6667, 0.0694], ["N", 0.3333, 0.1667, 0.0694], ["N", 0.5, 0.5, 0.0694], ["N", 0.6667, 0.8333, 0.0694], ["N", 0.5, 0.0, 0.0694], ["N", 0.6667, 0.3333, 0.0694], ["N", 0.8333, 0.6667, 0.0694], ["N", 0.8333, 0.1667, 0.0694], ["Ga", 0.0, 0.5, 0.1114], ["Ga", 0.1667, 0.8333, 0.1114], ["Ga", 0.0, 0.0, 0.1114], ["Ga", 0.1667, 0.3333, 0.1114], ["Ga", 0.3333, 0.6667, 0.1114], ["Ga", 0.3333, 0.1667, 0.1114], ["Ga", 0.5, 0.5, 0.1114], ["Ga", 0.6667, 0.8333, 0.1114], ["Ga", 0.5, 0.0, 0.1114], ["Ga", 0.6667, 0.3333, 0.1114], ["Ga", 0.8333, 0.6667, 0.1114], ["Ga", 0.8333, 0.1667, 0.1114], ["N", 0.1667, 0.6667, 0.1251], ["N", 0.3333, 1.0, 0.1251], ["N", 0.1667, 0.1667, 0.1251], ["N", 0.3333, 0.5, 0.1251], ["N", 0.5, 0.8333, 0.1251], ["N", 0.5, 0.3333, 0.1251], ["N", 0.6667, 0.6667, 0.1251], ["N", 0.8333, 1.0, 0.1251], ["N", 0.6667, 0.1667, 0.1251], ["N", 0.8333, 0.5, 0.1251], ["N", 0.0, 0.8333, 0.1251], ["N", 1.0, 0.3333, 0.1251], ["Ga", 0.1667, 0.6667, 0.1671], ["Ga", 0.3333, 1.0, 0.1671], ["Ga", 0.1667, 0.1667, 0.1671], ["Ga", 0.3333, 0.5, 0.1671], ["Ga", 0.5, 0.8333, 0.1671], ["Ga", 0.5, 0.3333, 0.1671], ["Ga", 0.6667, 0.6667, 0.1671], ["Ga", 0.8333, 1.0, 0.1671], ["Ga", 0.6667, 0.1667, 0.1671], ["Ga", 0.8333, 0.5, 0.1671], ["Ga", 0.0, 0.8333, 0.1671], ["Ga", 1.0, 0.3333, 0.1671], ["N", 0.0, 0.5, 0.1808], ["N", 0.1667, 0.8333, 0.1808], ["N", 0.0, 0.0, 0.1808], ["N", 0.1667, 0.3333, 0.1808], ["N", 0.3333, 0.6667, 0.1808], ["N", 0.3333, 0.1667, 0.1808], ["N", 0.5, 0.5, 0.1808], ["N", 0.6667, 0.8333, 0.1808], ["N", 0.5, 0.0, 0.1808], ["N", 0.6667, 0.3333, 0.1808], ["N", 0.8333, 0.6667, 0.1808], ["N", 0.8333, 0.1667, 0.1808], ["Ga", 0.0, 0.5, 0.2228], ["Ga", 0.1667, 0.8333, 0.2228], ["Ga", 0.0, 0.0, 0.2228], ["Ga", 0.1667, 0.3333, 0.2228], ["Ga", 0.3333, 0.6667, 0.2228], ["Ga", 0.3333, 0.1667, 0.2228], ["Ga", 0.5, 0.5, 0.2228], ["Ga", 0.6667, 0.8333, 0.2228], ["Ga", 0.5, 0.0, 0.2228], ["Ga", 0.6667, 0.3333, 0.2228], ["Ga", 0.8333, 0.6667, 0.2228], ["Ga", 0.8333, 0.1667, 0.2228], ["N", 0.1667, 0.6667, 0.2365], ["N", 0.3333, 1.0, 0.2365], ["N", 0.1667, 0.1667, 0.2365], ["N", 0.3333, 0.5, 0.2365], ["N", 0.5, 0.8333, 0.2365], ["N", 0.5, 0.3333, 0.2365], ["N", 0.6667, 0.6667, 0.2365], ["N", 0.8333, 1.0, 0.2365], ["N", 0.6667, 0.1667, 0.2365], ["N", 0.8333, 0.5, 0.2365], ["N", 0.0, 0.8333, 0.2365], ["N", 1.0, 0.3333, 0.2365], ["H", 0.3333, 1.0, 0.2584], ["H", 0.1667, 0.1667, 0.2584], ["H", 0.3333, 0.5, 0.2584], ["H", 0.5, 0.8333, 0.2584], ["H", 0.6667, 0.6667, 0.2584], ["H", 0.6667, 0.1667, 0.2584], ["H", 0.8333, 0.5, 0.2584], ["H", 0.0, 0.8333, 0.2584], ["H", 1.0, 0.3333, 0.2584], ["O", 0.6737, 0.8336, 0.7535], ["O", 0.0003, 0.4939, 0.6404], ["Sr", 0.8313, 0.4697, 0.9287], ["O", 0.4475, 0.8609, 0.7455], ["Sr", 0.8162, 0.9717, 0.6673], ["Ga", 0.0046, 0.933, 0.7911], ["Sr", 0.6334, 0.9848, 0.8546], ["Sr", 0.7367, 0.617, 0.7726], ["O", 0.3997, 0.7828, 0.8601], ["Ga", 0.3596, 0.0165, 0.657], ["O", 0.5028, 0.499, 0.6424], ["O", 0.016, 0.9431, 0.9114], ["O", 0.2078, 0.8622, 0.6428], ["Ga", 0.5521, 0.7056, 0.722], ["O", 0.9931, 0.9906, 0.7035], ["O", 0.7186, 0.1034, 0.6924], ["Ga", 0.8571, 0.5111, 0.6548], ["O", 0.3331, 0.6842, 0.9608], ["O", 0.2245, 0.2618, 0.6896], ["O", 0.5217, 0.0408, 0.6402], ["O", 0.8284, 0.6842, 0.9572], ["O", 0.7112, 0.2268, 0.8338], ["Sr", 0.3432, 0.1574, 0.8761], ["Ga", 0.1795, 0.1529, 0.9471], ["Sr", 0.4955, 0.3594, 0.6854], ["Ga", 0.1087, 0.1603, 0.7184], ["O", 0.0052, 0.0939, 0.8007], ["Ga", 0.1797, 0.7043, 0.946], ["O", 0.1315, 0.2734, 0.9643], ["O", 0.9282, 0.5827, 0.7569], ["O", 0.6587, 0.3316, 0.7861], ["O", 0.6348, 0.3169, 0.9612], ["O", 0.9413, 0.3288, 0.7845], ["Ga", 0.0872, 0.7731, 0.7546], ["O", 0.0436, 0.696, 0.9155], ["O", 0.0298, 0.0138, 0.6417], ["O", 0.4999, 0.3933, 0.743], ["O", 0.1537, 0.5757, 0.8207], ["O", 0.4949, 0.4786, 0.9585], ["Ga", 0.8817, 0.4759, 0.7227], ["O", 0.4122, 0.0988, 0.7565], ["O", 0.6428, 0.4362, 0.8492], ["O", 0.4018, 0.9249, 0.8082], ["O", 0.414, 0.0718, 0.694], ["O", 0.3117, 0.8034, 0.9159], ["Ga", 0.1772, 0.7178, 0.8876], ["O", 0.9419, 0.8446, 0.7552], ["Ga", 0.9591, 0.908, 0.875], ["Ga", 0.369, 0.9662, 0.727], ["Ga", 0.8145, 0.1978, 0.7243], ["O", 0.9148, 0.5804, 0.6911], ["O", 0.8959, 0.4286, 0.8795], ["Ga", 0.5726, 0.2723, 0.7497], ["O", 0.8287, 0.1616, 0.6391], ["O", 0.691, 0.3371, 0.6461], ["Ga", 0.3643, 0.4063, 0.764], ["O", 0.0337, 0.267, 0.9077], ["Ga", 0.0012, 0.1139, 0.8411], ["O", 0.1824, 0.844, 0.7216], ["Ga", 0.9763, 0.7126, 0.8359], ["Ga", 0.8484, 0.9069, 0.7318], ["Ga", 0.2987, 0.762, 0.8275], ["Ga", 0.4906, 0.6534, 0.6542], ["Ga", 0.6181, 0.6413, 0.9378], ["O", 0.1085, 0.0357, 0.8521], ["O", 0.4302, 0.7058, 0.8031], ["Ga", 0.4847, 0.8323, 0.9343], ["O", 0.5386, 0.2111, 0.9131], ["Ga", 0.3436, 0.0385, 0.7944], ["O", 0.5113, 0.482, 0.7987], ["Ga", 0.6838, 0.6003, 0.8713], ["Ga", 0.7969, 0.4011, 0.8475], ["Ga", 0.0002, 0.8224, 0.9406], ["Ga", 0.6907, 0.1704, 0.6584], ["Ga", 0.5479, 0.3452, 0.815], ["O", 0.041, 0.5251, 0.9592], ["O", 0.1722, 0.6627, 0.7683], ["O", 0.8554, 0.9947, 0.8647], ["O", 0.7017, 0.0263, 0.8017], ["Sr", 0.2447, 0.4549, 0.9323], ["O", 0.2194, 0.3919, 0.7903], ["O", 0.3369, 0.1683, 0.6422], ["O", 0.1921, 0.5521, 0.8854], ["O", 0.6201, 0.9911, 0.9122], ["Sr", 0.1636, 0.4825, 0.6746], ["O", 0.6409, 0.8042, 0.9563], ["Ga", 0.3492, 0.6917, 0.7674], ["O", 0.1541, 0.7814, 0.8514], ["O", 0.6406, 0.8086, 0.6392], ["Sr", 0.0273, 0.8192, 0.6774], ["O", 0.6935, 0.3445, 0.7193], ["O", 0.0192, 0.9931, 0.9616], ["O", 0.6854, 0.1419, 0.7543], ["O", 0.4917, 0.9774, 0.9609], ["O", 0.8988, 0.5363, 0.8184], ["O", 0.7271, 0.7716, 0.7053], ["O", 0.9677, 0.3715, 0.7178], ["O", 0.4078, 0.5831, 0.7486], ["Ga", 0.4914, 0.6037, 0.8227], ["Sr", 0.8612, 0.0521, 0.9269], ["Ga", 0.6154, 0.9537, 0.7681], ["O", 0.9268, 0.1199, 0.7405], ["Ga", 0.7469, 0.2116, 0.7952], ["O", 0.3486, 0.4861, 0.849], ["O", 0.1647, 0.3265, 0.6382], ["O", 0.6629, 0.5555, 0.9088], ["O", 0.0398, 0.296, 0.8446], ["O", 0.3858, 0.1834, 0.8195], ["Ga", 0.4749, 0.2965, 0.9406], ["Ga", 0.1937, 0.4367, 0.8267], ["Ga", 0.1784, 0.184, 0.6531], ["O", 0.5989, 0.6894, 0.8545], ["O", 0.3337, 0.1591, 0.9646], ["O", 0.1583, 0.9106, 0.7855], ["O", 0.1466, 0.834, 0.9637], ["O", 0.4365, 0.6224, 0.6919], ["O", 0.8921, 0.7796, 0.8119], ["O", 0.3331, 0.6502, 0.6402], ["Ga", 0.0274, 0.3738, 0.8809], ["O", 0.1949, 0.237, 0.7518], ["O", 0.3075, 0.2623, 0.918], ["Ga", 0.0477, 0.2387, 0.7741], ["O", 0.4793, 0.6667, 0.9129], ["Ga", 0.0184, 0.523, 0.7897], ["Ga", 0.6141, 0.1279, 0.9379], ["Ga", 0.3991, 0.6347, 0.8772], ["O", 0.8514, 0.6624, 0.6406], ["O", 0.7896, 0.1826, 0.9575], ["O", 0.877, 0.7162, 0.8679]]}, "structure_after_r2scan": {"lattice_angstrom": [[9.567, 5.524, 0.0], [-9.567, 5.524, 0.0], [0.0, 0.0, 46.636]], "sites_fractional": [["Ga", 0.0049, 0.5021, 0.6013], ["Ga", 0.175, 0.8383, 0.6032], ["Ga", 0.0059, 0.003, 0.6019], ["Ga", 0.1717, 0.34, 0.5999], ["Ga", 0.3344, 0.6682, 0.6021], ["Ga", 0.3381, 0.1705, 0.6009], ["Ga", 0.5036, 0.5005, 0.6023], ["Ga", 0.6661, 0.8314, 0.6012], ["Ga", 0.5078, 0.0062, 0.6005], ["Ga", 0.6724, 0.3375, 0.6019], ["Ga", 0.8375, 0.672, 0.6012], ["Ga", 0.8403, 0.1717, 0.5999], ["N", 0.1702, 0.6712, 0.5883], ["N", 0.3394, 0.0048, 0.588], ["N", 0.1715, 0.1698, 0.5877], ["N", 0.3397, 0.5044, 0.5872], ["N", 0.5019, 0.8372, 0.588], ["N", 0.5055, 0.3351, 0.5886], ["N", 0.6695, 0.6674, 0.5875], ["N", 0.8365, 0.9997, 0.5885], ["N", 0.6723, 0.1728, 0.5873], ["N", 0.8363, 0.5024, 0.588], ["N", 0.008, 0.8382, 0.5885], ["N", 0.0049, 0.3375, 0.5866], ["Ga", 0.1673, 0.6676, 0.5464], ["Ga", 0.3336, 0.0002, 0.5461], ["Ga", 0.1671, 0.1669, 0.5459], ["Ga", 0.3345, 0.501, 0.5459], ["Ga", 0.4999, 0.8335, 0.5461], ["Ga", 0.501, 0.334, 0.5462], ["Ga", 0.6669, 0.6665, 0.546], ["Ga", 0.8337, 0.9994, 0.5462], ["Ga", 0.6672, 0.1678, 0.5456], ["Ga", 0.8336, 0.5002, 0.5461], ["Ga", 0.0015, 0.8341, 0.5464], ["Ga", 0.0008, 0.3343, 0.5454], ["N", 0.0, 0.5, 0.5322], ["N", 0.1667, 0.8333, 0.5322], ["N", 0.0, 0.0, 0.5322], ["N", 0.1667, 0.3333, 0.5322], ["N", 0.3333, 0.6667, 0.5322], ["N", 0.3333, 0.1667, 0.5322], ["N", 0.5, 0.5, 0.5322], ["N", 0.6667, 0.8333, 0.5322], ["N", 0.5, 0.0, 0.5322], ["N", 0.6667, 0.3333, 0.5322], ["N", 0.8333, 0.6667, 0.5322], ["N", 0.8333, 0.1667, 0.5322], ["Ga", 0.0, 0.5, 0.4902], ["Ga", 0.1667, 0.8333, 0.4902], ["Ga", 0.0, 0.0, 0.4902], ["Ga", 0.1667, 0.3333, 0.4902], ["Ga", 0.3333, 0.6667, 0.4902], ["Ga", 0.3333, 0.1667, 0.4902], ["Ga", 0.5, 0.5, 0.4902], ["Ga", 0.6667, 0.8333, 0.4902], ["Ga", 0.5, 0.0, 0.4902], ["Ga", 0.6667, 0.3333, 0.4902], ["Ga", 0.8333, 0.6667, 0.4902], ["Ga", 0.8333, 0.1667, 0.4902], ["N", 0.1667, 0.6667, 0.4765], ["N", 0.3333, 1.0, 0.4765], ["N", 0.1667, 0.1667, 0.4765], ["N", 0.3333, 0.5, 0.4765], ["N", 0.5, 0.8333, 0.4765], ["N", 0.5, 0.3333, 0.4765], ["N", 0.6667, 0.6667, 0.4765], ["N", 0.8333, 1.0, 0.4765], ["N", 0.6667, 0.1667, 0.4765], ["N", 0.8333, 0.5, 0.4765], ["N", 0.0, 0.8333, 0.4765], ["N", 1.0, 0.3333, 0.4765], ["Ga", 0.1667, 0.6667, 0.4346], ["Ga", 0.3333, 1.0, 0.4346], ["Ga", 0.1667, 0.1667, 0.4346], ["Ga", 0.3333, 0.5, 0.4346], ["Ga", 0.5, 0.8333, 0.4346], ["Ga", 0.5, 0.3333, 0.4346], ["Ga", 0.6667, 0.6667, 0.4346], ["Ga", 0.8333, 1.0, 0.4346], ["Ga", 0.6667, 0.1667, 0.4346], ["Ga", 0.8333, 0.5, 0.4346], ["Ga", 0.0, 0.8333, 0.4346], ["Ga", 1.0, 0.3333, 0.4346], ["N", 0.0, 0.5, 0.4208], ["N", 0.1667, 0.8333, 0.4208], ["N", 0.0, 0.0, 0.4208], ["N", 0.1667, 0.3333, 0.4208], ["N", 0.3333, 0.6667, 0.4208], ["N", 0.3333, 0.1667, 0.4208], ["N", 0.5, 0.5, 0.4208], ["N", 0.6667, 0.8333, 0.4208], ["N", 0.5, 0.0, 0.4208], ["N", 0.6667, 0.3333, 0.4208], ["N", 0.8333, 0.6667, 0.4208], ["N", 0.8333, 0.1667, 0.4208], ["Ga", 0.0, 0.5, 0.3789], ["Ga", 0.1667, 0.8333, 0.3789], ["Ga", 0.0, 0.0, 0.3789], ["Ga", 0.1667, 0.3333, 0.3789], ["Ga", 0.3333, 0.6667, 0.3789], ["Ga", 0.3333, 0.1667, 0.3789], ["Ga", 0.5, 0.5, 0.3789], ["Ga", 0.6667, 0.8333, 0.3789], ["Ga", 0.5, 0.0, 0.3789], ["Ga", 0.6667, 0.3333, 0.3789], ["Ga", 0.8333, 0.6667, 0.3789], ["Ga", 0.8333, 0.1667, 0.3789], ["N", 0.1667, 0.6667, 0.3651], ["N", 0.3333, 1.0, 0.3651], ["N", 0.1667, 0.1667, 0.3651], ["N", 0.3333, 0.5, 0.3651], ["N", 0.5, 0.8333, 0.3651], ["N", 0.5, 0.3333, 0.3651], ["N", 0.6667, 0.6667, 0.3651], ["N", 0.8333, 1.0, 0.3651], ["N", 0.6667, 0.1667, 0.3651], ["N", 0.8333, 0.5, 0.3651], ["N", 0.0, 0.8333, 0.3651], ["N", 1.0, 0.3333, 0.3651], ["H", 0.3333, 1.0, 0.3433], ["H", 0.1667, 0.1667, 0.3433], ["H", 0.3333, 0.5, 0.3433], ["H", 0.5, 0.8333, 0.3433], ["H", 0.6667, 0.6667, 0.3433], ["H", 0.6667, 0.1667, 0.3433], ["H", 0.8333, 0.5, 0.3433], ["H", 0.0, 0.8333, 0.3433], ["H", 1.0, 0.3333, 0.3433], ["Ga", 0.0035, 0.5005, 0.9984], ["Ga", 0.1617, 0.8345, 0.0034], ["Ga", 0.9969, 0.9979, 0.001], ["Ga", 0.1566, 0.321, 0.0019], ["Ga", 0.3316, 0.6672, 0.0007], ["Ga", 0.3313, 0.162, 0.0037], ["Ga", 0.4937, 0.4929, 0.9994], ["Ga", 0.6606, 0.8278, 0.9974], ["Ga", 0.4951, 0.9947, 0.0006], ["Ga", 0.6594, 0.3293, 0.0001], ["Ga", 0.8307, 0.6667, 0.9979], ["Ga", 0.8224, 0.1696, 0.9965], ["N", 0.1652, 0.6668, 0.0145], ["N", 0.3318, 0.996, 0.0155], ["N", 0.1627, 0.1593, 0.016], ["N", 0.3274, 0.4953, 0.0127], ["N", 0.5, 0.8302, 0.014], ["N", 0.4967, 0.3328, 0.015], ["N", 0.662, 0.6626, 0.0121], ["N", 0.8269, 0.9999, 0.0108], ["N", 0.6595, 0.1641, 0.0141], ["N", 0.8323, 0.4992, 0.0115], ["N", 0.9915, 0.8298, 0.0148], ["N", 0.9922, 0.3297, 0.0131], ["Ga", 0.1663, 0.666, 0.0559], ["Ga", 0.334, 0.9995, 0.0566], ["Ga", 0.166, 0.1655, 0.0568], ["Ga", 0.3329, 0.4994, 0.0552], ["Ga", 0.5007, 0.8332, 0.0555], ["Ga", 0.5004, 0.3341, 0.0562], ["Ga", 0.6665, 0.6666, 0.0547], ["Ga", 0.8317, 0.0005, 0.0542], ["Ga", 0.6663, 0.1665, 0.0554], ["Ga", 0.8337, 0.5005, 0.0544], ["Ga", 0.9981, 0.8327, 0.0561], ["Ga", 0.9978, 0.3327, 0.055], ["N", 0.0, 0.5, 0.0694], ["N", 0.1667, 0.8333, 0.0694], ["N", 0.0, 0.0, 0.0694], ["N", 0.1667, 0.3333, 0.0694], ["N", 0.3333, 0.6667, 0.0694], ["N", 0.3333, 0.1667, 0.0694], ["N", 0.5, 0.5, 0.0694], ["N", 0.6667, 0.8333, 0.0694], ["N", 0.5, 0.0, 0.0694], ["N", 0.6667, 0.3333, 0.0694], ["N", 0.8333, 0.6667, 0.0694], ["N", 0.8333, 0.1667, 0.0694], ["Ga", 0.0, 0.5, 0.1114], ["Ga", 0.1667, 0.8333, 0.1114], ["Ga", 0.0, 0.0, 0.1114], ["Ga", 0.1667, 0.3333, 0.1114], ["Ga", 0.3333, 0.6667, 0.1114], ["Ga", 0.3333, 0.1667, 0.1114], ["Ga", 0.5, 0.5, 0.1114], ["Ga", 0.6667, 0.8333, 0.1114], ["Ga", 0.5, 0.0, 0.1114], ["Ga", 0.6667, 0.3333, 0.1114], ["Ga", 0.8333, 0.6667, 0.1114], ["Ga", 0.8333, 0.1667, 0.1114], ["N", 0.1667, 0.6667, 0.1251], ["N", 0.3333, 1.0, 0.1251], ["N", 0.1667, 0.1667, 0.1251], ["N", 0.3333, 0.5, 0.1251], ["N", 0.5, 0.8333, 0.1251], ["N", 0.5, 0.3333, 0.1251], ["N", 0.6667, 0.6667, 0.1251], ["N", 0.8333, 1.0, 0.1251], ["N", 0.6667, 0.1667, 0.1251], ["N", 0.8333, 0.5, 0.1251], ["N", 0.0, 0.8333, 0.1251], ["N", 1.0, 0.3333, 0.1251], ["Ga", 0.1667, 0.6667, 0.1671], ["Ga", 0.3333, 1.0, 0.1671], ["Ga", 0.1667, 0.1667, 0.1671], ["Ga", 0.3333, 0.5, 0.1671], ["Ga", 0.5, 0.8333, 0.1671], ["Ga", 0.5, 0.3333, 0.1671], ["Ga", 0.6667, 0.6667, 0.1671], ["Ga", 0.8333, 1.0, 0.1671], ["Ga", 0.6667, 0.1667, 0.1671], ["Ga", 0.8333, 0.5, 0.1671], ["Ga", 0.0, 0.8333, 0.1671], ["Ga", 1.0, 0.3333, 0.1671], ["N", 0.0, 0.5, 0.1808], ["N", 0.1667, 0.8333, 0.1808], ["N", 0.0, 0.0, 0.1808], ["N", 0.1667, 0.3333, 0.1808], ["N", 0.3333, 0.6667, 0.1808], ["N", 0.3333, 0.1667, 0.1808], ["N", 0.5, 0.5, 0.1808], ["N", 0.6667, 0.8333, 0.1808], ["N", 0.5, 0.0, 0.1808], ["N", 0.6667, 0.3333, 0.1808], ["N", 0.8333, 0.6667, 0.1808], ["N", 0.8333, 0.1667, 0.1808], ["Ga", 0.0, 0.5, 0.2228], ["Ga", 0.1667, 0.8333, 0.2228], ["Ga", 0.0, 0.0, 0.2228], ["Ga", 0.1667, 0.3333, 0.2228], ["Ga", 0.3333, 0.6667, 0.2228], ["Ga", 0.3333, 0.1667, 0.2228], ["Ga", 0.5, 0.5, 0.2228], ["Ga", 0.6667, 0.8333, 0.2228], ["Ga", 0.5, 0.0, 0.2228], ["Ga", 0.6667, 0.3333, 0.2228], ["Ga", 0.8333, 0.6667, 0.2228], ["Ga", 0.8333, 0.1667, 0.2228], ["N", 0.1667, 0.6667, 0.2365], ["N", 0.3333, 1.0, 0.2365], ["N", 0.1667, 0.1667, 0.2365], ["N", 0.3333, 0.5, 0.2365], ["N", 0.5, 0.8333, 0.2365], ["N", 0.5, 0.3333, 0.2365], ["N", 0.6667, 0.6667, 0.2365], ["N", 0.8333, 1.0, 0.2365], ["N", 0.6667, 0.1667, 0.2365], ["N", 0.8333, 0.5, 0.2365], ["N", 0.0, 0.8333, 0.2365], ["N", 1.0, 0.3333, 0.2365], ["H", 0.3333, 1.0, 0.2584], ["H", 0.1667, 0.1667, 0.2584], ["H", 0.3333, 0.5, 0.2584], ["H", 0.5, 0.8333, 0.2584], ["H", 0.6667, 0.6667, 0.2584], ["H", 0.6667, 0.1667, 0.2584], ["H", 0.8333, 0.5, 0.2584], ["H", 0.0, 0.8333, 0.2584], ["H", 1.0, 0.3333, 0.2584], ["O", 0.668, 0.8702, 0.7374], ["O", 0.9996, 0.5003, 0.6405], ["Sr", 0.8271, 0.4736, 0.9292], ["O", 0.4326, 0.8718, 0.7474], ["Sr", 0.8123, 0.9875, 0.6676], ["Ga", 0.0043, 0.9413, 0.7954], ["Sr", 0.6253, 0.9803, 0.8526], ["Sr", 0.7356, 0.6054, 0.7752], ["O", 0.3915, 0.7834, 0.8618], ["Ga", 0.3613, 0.0236, 0.6572], ["O", 0.5033, 0.4985, 0.6416], ["O", 0.0429, 0.9536, 0.9102], ["O", 0.2117, 0.8674, 0.6426], ["Ga", 0.5462, 0.6757, 0.7242], ["O", 0.963, 0.9748, 0.7051], ["O", 0.7222, 0.1245, 0.6918], ["Ga", 0.857, 0.521, 0.6543], ["O", 0.3306, 0.6835, 0.9611], ["O", 0.2034, 0.2434, 0.6913], ["O", 0.5234, 0.0491, 0.6405], ["O", 0.8317, 0.6852, 0.9573], ["O", 0.7173, 0.2266, 0.8336], ["Sr", 0.3181, 0.1142, 0.8797], ["Ga", 0.1748, 0.1486, 0.9464], ["Sr", 0.4922, 0.3722, 0.6874], ["Ga", 0.0877, 0.1496, 0.7208], ["O", 0.9928, 0.0987, 0.8019], ["Ga", 0.1769, 0.7031, 0.9467], ["O", 0.1283, 0.2687, 0.9644], ["O", 0.9288, 0.5891, 0.7574], ["O", 0.6481, 0.3336, 0.7875], ["O", 0.6306, 0.3149, 0.9611], ["O", 0.9365, 0.3358, 0.7851], ["Ga", 0.0821, 0.7813, 0.757], ["O", 0.0399, 0.6952, 0.9163], ["O", 0.0233, 0.0174, 0.6422], ["O", 0.4847, 0.3896, 0.7444], ["O", 0.1496, 0.5801, 0.822], ["O", 0.4895, 0.4757, 0.9586], ["Ga", 0.8746, 0.4934, 0.722], ["O", 0.408, 0.1041, 0.7586], ["O", 0.6445, 0.4428, 0.8489], ["O", 0.4002, 0.942, 0.8154], ["O", 0.4034, 0.0748, 0.6948], ["O", 0.3081, 0.8074, 0.9166], ["Ga", 0.1734, 0.7178, 0.8886], ["O", 0.9403, 0.8529, 0.7594], ["Ga", 0.9564, 0.9108, 0.8758], ["Ga", 0.3552, 0.9745, 0.7284], ["Ga", 0.8229, 0.2194, 0.7232], ["O", 0.9142, 0.5956, 0.69], ["O", 0.8889, 0.4302, 0.8797], ["Ga", 0.5685, 0.2777, 0.7502], ["O", 0.8294, 0.17, 0.6386], ["O", 0.6922, 0.3473, 0.6451], ["Ga", 0.3523, 0.4024, 0.7655], ["O", 0.0253, 0.2658, 0.9081], ["Ga", 0.9947, 0.1182, 0.8424], ["O", 0.1692, 0.8536, 0.7233], ["Ga", 0.9696, 0.7142, 0.8377], ["Ga", 0.8321, 0.863, 0.7315], ["Ga", 0.2924, 0.7669, 0.8291], ["Ga", 0.4909, 0.6509, 0.6536], ["Ga", 0.6056, 0.6384, 0.9377], ["O", 0.0959, 0.0291, 0.8499], ["O", 0.4273, 0.7162, 0.8043], ["Ga", 0.4799, 0.8335, 0.9348], ["O", 0.5305, 0.2049, 0.9133], ["Ga", 0.3411, 0.0446, 0.7968], ["O", 0.5028, 0.4861, 0.7997], ["Ga", 0.6779, 0.6016, 0.8717], ["Ga", 0.7929, 0.4011, 0.8471], ["Ga", 0.0027, 0.8251, 0.9407], ["Ga", 0.6932, 0.1846, 0.6575], ["Ga", 0.5361, 0.3491, 0.8165], ["O", 0.039, 0.5233, 0.9593], ["O", 0.1718, 0.6749, 0.7705], ["O", 0.8523, 0.999, 0.867], ["O", 0.6893, 0.0265, 0.7962], ["Sr", 0.2381, 0.4505, 0.9328], ["O", 0.2107, 0.3955, 0.7907], ["O", 0.3329, 0.1706, 0.6424], ["O", 0.1855, 0.5514, 0.8868], ["O", 0.6149, 0.9895, 0.9124], ["Sr", 0.1579, 0.4858, 0.6747], ["O", 0.6374, 0.8026, 0.9565], ["Ga", 0.3483, 0.7032, 0.7686], ["O", 0.1471, 0.7835, 0.8532], ["O", 0.6443, 0.81, 0.6404], ["Sr", 0.0333, 0.8313, 0.6762], ["O", 0.6862, 0.3652, 0.7195], ["O", 0.0127, 0.9896, 0.9611], ["O", 0.6853, 0.1657, 0.7517], ["O", 0.4897, 0.9775, 0.9614], ["O", 0.8955, 0.5412, 0.8187], ["O", 0.7129, 0.675, 0.7228], ["O", 0.9664, 0.395, 0.7159], ["O", 0.401, 0.5867, 0.7507], ["Ga", 0.4866, 0.6108, 0.8234], ["Sr", 0.8545, 0.0504, 0.927], ["Ga", 0.6174, 0.9751, 0.7607], ["O", 0.9345, 0.1515, 0.7403], ["Ga", 0.742, 0.2163, 0.7945], ["O", 0.3441, 0.4928, 0.8492], ["O", 0.1679, 0.3322, 0.6389], ["O", 0.6554, 0.5555, 0.9091], ["O", 0.0372, 0.3004, 0.8458], ["O", 0.3764, 0.1882, 0.8216], ["Ga", 0.4696, 0.2938, 0.9403], ["Ga", 0.1882, 0.4401, 0.8274], ["Ga", 0.175, 0.1857, 0.6536], ["O", 0.5966, 0.6943, 0.8548], ["O", 0.329, 0.1571, 0.9645], ["O", 0.1557, 0.9152, 0.7884], ["O", 0.1469, 0.8346, 0.9642], ["O", 0.4486, 0.608, 0.6917], ["O", 0.8856, 0.7823, 0.8141], ["O", 0.3353, 0.654, 0.641], ["Ga", 0.0197, 0.3751, 0.8819], ["O", 0.1873, 0.2286, 0.7536], ["O", 0.3028, 0.2586, 0.9175], ["Ga", 0.0408, 0.2426, 0.7746], ["O", 0.4714, 0.6645, 0.9134], ["Ga", 0.0168, 0.529, 0.7904], ["Ga", 0.6105, 0.1276, 0.9382], ["Ga", 0.3911, 0.6346, 0.878], ["O", 0.8532, 0.6723, 0.64], ["O", 0.7856, 0.1795, 0.9578], ["O", 0.8715, 0.7185, 0.8699]]}, "definitions": "The barrier for holes is the channel's valence edge less the insulator's, and that for electrons is the insulator's conduction edge less the channel's. By our own rule, the glass's valence edge passes over one filled level for every 20 anions, which in oxides usually puts it 0.2 to 0.7 eV under the highest, and with nitrogen can put it further. Its conduction edge passes over up to as many empty levels that are spread over fewer than ten atoms.", "run_times": ["r²SCAN and HSE06 on the channel's crystal (4 atoms): 11 s on 16 vCPUs (Intel Xeon).", "melt, quench and vibrations of the glass with PET-MAD, 6 runs (120 atoms): 3,420 to 3,560 s each on 4 vCPUs (AMD EPYC).", "r²SCAN relaxation of the glass in the DFT code, 6 runs (120 atoms): 211 to 1,237 s each on 16 vCPUs (AMD EPYC).", "levels of the glass in the DFT code, once with HSE06 and twice with dielectric-dependent PBE0, 6 runs (120 atoms): 498 to 1,607 s each on 16 vCPUs (AMD EPYC, Intel Xeon).", "melt and quench of the insulator on the channel with PET-MAD, 10 runs (297 atoms): 1,267 to 2,185 s each on 16 vCPUs (AMD EPYC).", "r²SCAN relaxation of the stack in the DFT code, 10 runs (387 atoms): 347 to 1,345 s each on 16 vCPUs (AMD EPYC, Intel Xeon)."]}